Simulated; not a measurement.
{"formula": "Ni3Sb2Se2", "space_group": "C2/m", "property": "relaxed structure and formation energy", "method": {"name": "r²SCAN", "program": "dft", "known_error": "On compounds other than oxides and halides in our tests, it missed measured formation enthalpies by 0.06 eV per atom and volumes by 1.6% on average. Its competing phases and elements may have used any of our builds. Put on one zero, their energies agreed within 0.13 meV per atom in nine of ten, but about one magnetic run in fifty ended in another state."}, "notes": ["A learned potential took the relaxation's first steps, and DFT finished it. No distortion of lower symmetry was looked for, except any that an order of spins or orbitals brings, so the crystal may be unstable against one.", "The values with spin–orbit coupling rest on a further run, with no atom moved. All the others leave it out.", "The hull is built from a list of measured and predicted phases of these elements, in the same method. Most of those were relaxed by a learned potential and then loosely by DFT, which in a few left the potential's cell as it was.", "In our tests the cohesive energies of 22 transition metals missed by 0.4 eV per atom on average, and a compound carries its elements' errors in proportion.", "The states at the Fermi level are averaged over about 0.1 eV.", "A label such as Ni1 counts that element's sites, in the structure's order.", "The formation energy is relative to ferromagnetic fcc Ni, rhombohedral Sb and trigonal Se."], "structure": {"cell": {"a": 10.991, "b": 8.019, "c": 7.91, "beta": 132.59}, "sites": [["Ni", "4e", 0.25, 0.25, 0], ["Ni", "4g", 0, 0.2072, 0], ["Ni", "4i", 0.4739, 0, 0.6893], ["Sb", "4i", 0.2506, 0, 0.2353], ["Sb", "4i", 0.309, 0, 0.8326], ["Se", "8j", 0.0268, 0.2125, 0.3146]], "relaxed_in": "r²SCAN", "before_relaxation": {"source": "a guess, made by putting other elements into another crystal's structure, and relaxing or resizing it with learned potentials", "space_group": "C2/m", "cell": {"a": 10.94, "b": 8.074, "c": 7.962, "beta": 132.88}, "sites": [["Ni", "4e", 0.25, 0.25, 0], ["Ni", "4g", 0, 0.2057, 0], ["Ni", "4i", 0.4713, 0, 0.688], ["Sb", "4i", 0.2509, 0, 0.2375], ["Sb", "4i", 0.3065, 0, 0.8345], ["Se", "8j", 0.029, 0.2139, 0.3144]]}}, "values": {"formation_energy_eV_per_atom": -0.255, "energy_above_hull_meV_per_atom": 53, "cohesive_energy_eV_per_atom": 3.7, "band_gap_eV": 0.0, "states_at_fermi_level_per_eV_per_atom": 0.32, "unenhanced_sommerfeld_coefficient_mJ_per_K2_per_mol_of_atoms": 0.76, "density_g_per_cm3": 7.47, "volume_Å3_per_atom": 18.33, "magnetic_order": "none", "formation_energy_with_spin_orbit_eV_per_atom": -0.252, "band_gap_with_spin_orbit_eV": 0.0, "states_at_fermi_level_with_spin_orbit_per_eV_per_atom": 0.33, "dimensions_of_bonding": 3, "is_polar": false, "nearest_neighbours_Å": {"Ni–Se": 2.3, "Ni–Sb": 2.62}, "neighbours": {"Ni1": "2 Se at 2.30 Å (180° apart), 4 Sb (2 at 2.71 and 2 at 2.73 Å) and 2 Ni at 2.77 Å", "Ni2": "2 Se at 2.30 Å (178° apart), 4 Sb (2 at 2.62 and 2 at 2.81 Å) and 2 Ni at 2.77 Å", "Ni3": "2 Se at 2.31 Å (179° apart) and 4 Sb at 2.64 to 2.79 Å", "Sb1": "6 Ni at 2.62 to 2.73 Å and 2 Se at 3.38 Å [4 more Se at 3.49 to 3.51 Å]", "Sb2": "6 Ni (3 at 2.71, 1 at 2.79 and 2 at 2.81 Å), 1 Sb at 3.10 Å and 8 Se at 3.47 to 3.64 Å", "Se": "3 Ni (2 at 2.30 and 1 at 2.31 Å) and 8 Sb at 3.38 to 3.64 Å [distorted SeNi₃ trigonal pyramid]"}, "lowest_mixture_of_other_formulas": [{"formula": "NiSb", "space_group": "P6_3/mmc", "share_of_atoms": 0.381, "formation_energy_eV_per_atom": -0.255, "structure_is_from": "the Materials Project"}, {"formula": "Ni3Se4", "space_group": "Fd-3m", "share_of_atoms": 0.333, "formation_energy_eV_per_atom": -0.368, "structure_is_from": "the Materials Project"}, {"formula": "NiSbSe", "space_group": "P2_13", "share_of_atoms": 0.286, "formation_energy_eV_per_atom": -0.31, "structure_is_from": "the Materials Project"}], "energy_above_that_mixture_meV_per_atom": 53}, "notes_on_the_results": {"notes": ["Through its 2 Se, Sb1 shares edges with 2 Sb, and corners with 4 Sb (Sb–Se–Sb 71 to 100°). Through its 8 Se, Sb2 shares faces with 2 Sb, edges with 6 Sb, and corners with 12 Sb. That count leaves out Ni.", "Another structure of this formula, one from Alexandria in space group C2/m too but with its atoms arranged differently, lies 7 meV per atom below the crystal. That structure has a formation energy of −0.262 eV per atom and 17.9 Å³ per atom, and is listed with 7 atoms in its primitive cell. On its own mesh of k-points, that structure's gap is zero in r²SCAN.", "The relaxed crystal is itself among the listed phases, one built by analogy with a form of Ni₃Bi₂Se₂.", "No lower state came from starting with parallel spins."]}, "run_times": {"relaxation_and_ground_state": ["The learned potential PET-OMat, first guess at the structure, which DFT may not use (14 atoms): 9 s on 4 vCPUs (Intel Xeon).", "r²SCAN single point, 2 runs (14 atoms): 27 s (36 k-points, spin-polarised) and 27 s (5×5×5 k-mesh, light settings) on 4 vCPUs (Intel Xeon).", "r²SCAN single point, 3 runs (14 atoms): from 16 s (5×5×5 k-mesh, spin-polarised, light settings) to 23 s (360 k-points) on 16 vCPUs (Intel Xeon), summing to 59 s.", "r²SCAN relaxation (14 atoms, 180 k-points, 5 steps): 20 s on 16 vCPUs (Intel Xeon).", "r²SCAN single point with band energies (14 atoms, 180 k-points, bands at 237 k-points): 41 s on 16 vCPUs (Intel Xeon).", "r²SCAN single point with density of states (14 atoms, 80 k-points, 640-point k-mesh for the density of states): 24 s on 16 vCPUs (Intel Xeon).", "r²SCAN+SOC single point with density of states (14 atoms, 80 k-points, 640-point k-mesh for the density of states): 77 s on 16 vCPUs (Intel Xeon).", "Together these used 63 vCPU-minutes."]}}